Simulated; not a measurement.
{"material": "amorphous Al₂Ca₂O₅ on Si", "family": "amorphous insulators on silicon, germanium and other cubic channels", "design": {"channel": "Si", "host": "Al", "guest": "Ca", "share": 0.5, "nitrogen": 0}, "what": "one periodic stack of amorphous Al₂Ca₂O₅ and Si(001), with two interfaces", "formula": "Al28Ca28O86Si88", "method": "A stack is periodic, with two abrupt interfaces on Si(001), and has no native oxide, interlayer, hydrogen or fixed charge. The insulator has just enough extra anions to take the electrons of the faces' cut bonds. The insulator was melted and quenched between the faces by the learned potential PET-MAD, with every mass set to 25 u, under restraints that keep the channel whole, its back bonds free of anions, the anions apart and the film unpolarised. Then r²SCAN relaxed it for up to about eight steps at one k-point, with the channel's inner planes held, and lined up the two sides by the potentials at their atoms. The insulator's edges are medians over 6 cells of the glass alone, which PET-MAD quenched and r²SCAN relaxed. They are from PBE0 with 1/ε∞ of exact exchange, in one snapshot of PET-MAD's zero-point and 300 K vibrations. The channel's edges are HSE06's at r²SCAN's lattice, with the valence edge raised as spin–orbit coupling raises r²SCAN's. The code is our DFT code, but for the channel's lattice and spin–orbit shift and the glass's ε∞, which are VASP's.", "check_against_measurements": {"summary": "This method failed its check, against internal photoemission from one group on 12 channels and photoemission from seven groups on silicon. Between channels, a change in the insulator's conduction edge over the channel's valence edge was 0.68 eV off (root mean square), where 0.5 was allowed and predicting no change gives 0.70. A change of insulator was 0.69 eV off for electrons, against 0.64, and 0.87 for holes, against 0.92. Without silica, both were about twice as far off as predicting no change. Against internal photoemission, the conduction edges of insulators other than silica lay 0.5 eV too low on silicon, on average, and 0.5 eV too high on germanium. Barriers for holes were 0.7 eV too high on average, and Al₂O₃'s and HfO₂'s on silicon 0.9 to 2.3 eV too high. Nine of the alloy channels weren't compared, SiGe among them. The channel's gap, which the barrier for electrons subtracts, is unchecked, as are the density, the permittivity and the bonds.", "properties": {}}, "caveats": ["The potential feels no long-range field, and it sets where the ions near the interface end up, and so the interface's dipole. Melting eight pairs again in r²SCAN moved their mean barriers by up to 0.7 eV, and the standard errors leave that out.", "A stack has a gap if r²SCAN gives it over 0.3 eV at its one k-point. The others are averaged in, and the mean is unsound if they are the majority.", "By our own rule, a cell is partly crystallised if its cations' strongest Bragg peak is over half a perfect crystal's. Glassy ones have 0.15 to 0.4 of it, and some lie between.", "The hybrid's gaps of these glasses can miss those of real films by about 2 eV either way. Silica's is 9.9 eV against a measured 8.9 (Afanas'ev and Stesmans, 2000)."], "against_photoemission": "This very pair wasn't compared. In the check's Al₂O₃ on Si, the insulator's conduction edge over the channel's valence edge is 1.37 eV below the median of 4 series of measurements (whose values span 0.6 eV), and the barrier for holes is 1.87 eV above the median of 6 series of measurements (whose values span 1.0 eV). In the check's Al₂Hf₂O₇ on Si, the insulator's conduction edge over the channel's valence edge is 0.76 eV below one group's measured value, and the barrier for holes is 1.77 eV above one group's measured value. In the check's AlLaO₃ on Si, the insulator's conduction edge over the channel's valence edge is within 0.1 eV of one group's measured value, and the barrier for holes is 0.36 eV above what follows from that group's gap of the insulator. This design may miss by another amount.", "this_stack": {"electron_barrier_ev": 1.801, "hole_barrier_ev": 3.432, "r2scan_gap_at_one_k_point_ev": 1.232}, "mean_of_all_stacks": {"electron_barrier_ev": 1.663, "hole_barrier_ev": 3.57, "percent_with_a_gap": 100.0}, "partly_crystallised": false, "strongest_bragg_peak_of_the_cations": 0.248, "mean_atom_of_the_channel_faces": {"bonds_to_insulator_anions": 2.0, "bonds_to_insulator_cations": 0.0, "bonds_along_the_face": 0.0, "share_with_under_four_bonds": 0.0}, "largest_force_left_ev_angstrom": 0.056, "quench_ps": 13.8, "structure_from_learned_potential": {"lattice_angstrom": [[10.88, 0.0, 0.0], [0.0, 10.88, 0.0], [0.0, 0.0, 33.164]], "sites_fractional": [["Si", 0.0288, 0.0252, 0.4172], ["Si", 0.2303, 0.2419, 0.41], ["Si", 0.0162, 0.5374, 0.4078], ["Si", 0.2398, 0.7299, 0.4094], ["Si", 0.5381, 0.0296, 0.4134], ["Si", 0.7448, 0.2412, 0.4118], ["Si", 0.5248, 0.5361, 0.4098], ["Si", 0.7403, 0.7403, 0.4116], ["Si", 0.1197, 0.3811, 0.3699], ["Si", 0.3813, 0.1304, 0.3725], ["Si", 0.1275, 0.8795, 0.3731], ["Si", 0.3782, 0.6274, 0.3671], ["Si", 0.6307, 0.3824, 0.3722], ["Si", 0.8855, 0.1275, 0.3724], ["Si", 0.6311, 0.8817, 0.3709], ["Si", 0.8793, 0.6416, 0.3672], ["Si", 0.0002, 0.2526, 0.3285], ["Si", 0.2554, 0.0021, 0.3305], ["Si", 0.0065, 0.7614, 0.3277], ["Si", 0.2515, 0.4992, 0.3281], ["Si", 0.5039, 0.2557, 0.3299], ["Si", 0.7571, 0.0039, 0.3295], ["Si", 0.5038, 0.7572, 0.3284], ["Si", 0.7548, 0.504, 0.329], ["Si", 0.125, 0.125, 0.287], ["Si", 0.375, 0.375, 0.287], ["Si", 0.125, 0.625, 0.287], ["Si", 0.375, 0.875, 0.287], ["Si", 0.625, 0.125, 0.287], ["Si", 0.875, 0.375, 0.287], ["Si", 0.625, 0.625, 0.287], ["Si", 0.875, 0.875, 0.287], ["Si", 0.0, 0.0, 0.246], ["Si", 0.25, 0.25, 0.246], ["Si", 0.0, 0.5, 0.246], ["Si", 0.25, 0.75, 0.246], ["Si", 0.5, 0.0, 0.246], ["Si", 0.75, 0.25, 0.246], ["Si", 0.5, 0.5, 0.246], ["Si", 0.75, 0.75, 0.246], ["Si", 0.125, 0.375, 0.205], ["Si", 0.375, 0.125, 0.205], ["Si", 0.125, 0.875, 0.205], ["Si", 0.375, 0.625, 0.205], ["Si", 0.625, 0.375, 0.205], ["Si", 0.875, 0.125, 0.205], ["Si", 0.625, 0.875, 0.205], ["Si", 0.875, 0.625, 0.205], ["Si", 0.0, 0.25, 0.164], ["Si", 0.25, 0.0, 0.164], ["Si", 0.0, 0.75, 0.164], ["Si", 0.25, 0.5, 0.164], ["Si", 0.5, 0.25, 0.164], ["Si", 0.75, 0.0, 0.164], ["Si", 0.5, 0.75, 0.164], ["Si", 0.75, 0.5, 0.164], ["Si", 0.125, 0.125, 0.123], ["Si", 0.375, 0.375, 0.123], ["Si", 0.125, 0.625, 0.123], ["Si", 0.375, 0.875, 0.123], ["Si", 0.625, 0.125, 0.123], ["Si", 0.875, 0.375, 0.123], ["Si", 0.625, 0.625, 0.123], ["Si", 0.875, 0.875, 0.123], ["Si", 0.0013, 0.999, 0.0812], ["Si", 0.2485, 0.2515, 0.0809], ["Si", 0.9971, 0.5017, 0.0824], ["Si", 0.2502, 0.7491, 0.0832], ["Si", 0.5065, 0.9949, 0.0806], ["Si", 0.7529, 0.2479, 0.0836], ["Si", 0.4968, 0.5028, 0.0818], ["Si", 0.7489, 0.7521, 0.0788], ["Si", 0.1186, 0.3795, 0.0404], ["Si", 0.3778, 0.1222, 0.0422], ["Si", 0.1296, 0.8723, 0.0414], ["Si", 0.3678, 0.6256, 0.0402], ["Si", 0.6286, 0.3759, 0.0451], ["Si", 0.8759, 0.126, 0.041], ["Si", 0.631, 0.8769, 0.0331], ["Si", 0.8735, 0.6209, 0.039], ["Si", 0.9784, 0.269, 0.9995], ["Si", 0.2745, 0.9781, 0.0008], ["Si", 0.0132, 0.7383, 0.0007], ["Si", 0.2171, 0.5263, 0.9989], ["Si", 0.5191, 0.2402, 0.0051], ["Si", 0.7387, 0.0411, 0.9926], ["Si", 0.4749, 0.7612, 0.9977], ["Si", 0.7624, 0.472, 0.9994], ["O", 0.2335, 0.9775, 0.62], ["Al", 0.7569, 0.3081, 0.6781], ["Ca", 0.8924, 0.7915, 0.6817], ["Al", 0.6715, 0.4298, 0.8558], ["O", 0.5668, 0.0985, 0.6875], ["O", 0.327, 0.3796, 0.8025], ["O", 0.6887, 0.8327, 0.8191], ["O", 0.1375, 0.0701, 0.7952], ["Al", 0.6411, 0.7174, 0.7286], ["Al", 0.1756, 0.609, 0.5608], ["O", 0.9343, 0.5105, 0.4472], ["O", 0.9249, 0.4054, 0.5202], ["O", 0.9611, 0.3589, 0.6001], ["O", 0.2498, 0.6636, 0.5184], ["Ca", 0.1313, 0.5893, 0.9088], ["Al", 0.6077, 0.1488, 0.7349], ["O", 0.9423, 0.8387, 0.6144], ["O", 0.7634, 0.6638, 0.5874], ["O", 0.1988, 0.7769, 0.8777], ["Ca", 0.087, 0.0685, 0.6575], ["O", 0.8996, 0.3756, 0.6798], ["O", 0.628, 0.1469, 0.9864], ["Ca", 0.2136, 0.2202, 0.8418], ["O", 0.8176, 0.3769, 0.875], ["Ca", 0.7773, 0.4719, 0.564], ["O", 0.1837, 0.4396, 0.5482], ["Al", 0.9993, 0.0643, 0.8239], ["O", 0.4764, 0.2469, 0.7462], ["O", 0.4992, 0.7024, 0.9542], ["Al", 0.3911, 0.8516, 0.7157], ["O", 0.9674, 0.6084, 0.6428], ["O", 0.0389, 0.2164, 0.9591], ["Al", 0.4735, 0.3042, 0.7965], ["O", 0.4256, 0.8857, 0.6647], ["Ca", 0.2801, 0.1463, 0.7465], ["O", 0.6351, 0.0254, 0.7664], ["Al", 0.6164, 0.7464, 0.8569], ["O", 0.0025, 0.9701, 0.8714], ["O", 0.3106, 0.9313, 0.518], ["O", 0.6983, 0.5051, 0.5005], ["O", 0.447, 0.1699, 0.8251], ["Ca", 0.603, 0.7717, 0.6175], ["O", 0.1139, 0.6326, 0.9833], ["O", 0.1384, 0.619, 0.4254], ["O", 0.4579, 0.3132, 0.9687], ["O", 0.8003, 0.2875, 0.4555], ["Al", 0.0428, 0.3485, 0.5503], ["Ca", 0.7647, 0.9877, 0.8743], ["O", 0.4667, 0.5119, 0.4545], ["O", 0.1426, 0.1249, 0.426], ["O", 0.2532, 0.6224, 0.6077], ["Ca", 0.7569, 0.415, 0.7621], ["O", 0.6719, 0.822, 0.9001], ["O", 0.7017, 0.5082, 0.9567], ["O", 0.257, 0.4705, 0.9558], ["O", 0.0264, 0.7958, 0.8077], ["Al", 0.956, 0.3738, 0.8436], ["Ca", 0.7282, 0.2718, 0.9286], ["Al", 0.3676, 0.0273, 0.6462], ["O", 0.6434, 0.6854, 0.6749], ["O", 0.6672, 0.5939, 0.8594], ["O", 0.6159, 0.555, 0.7363], ["O", 0.357, 0.2181, 0.5403], ["Al", 0.0502, 0.8148, 0.8592], ["Ca", 0.1902, 0.7853, 0.6516], ["O", 0.3119, 0.7738, 0.4488], ["Ca", 0.893, 0.139, 0.5077], ["Al", 0.2956, 0.4945, 0.6387], ["Al", 0.9206, 0.6872, 0.5986], ["Al", 0.2564, 0.4925, 0.833], ["Al", 0.5401, 0.5526, 0.5015], ["O", 0.5825, 0.0826, 0.8924], ["O", 0.4903, 0.1016, 0.6156], ["O", 0.4581, 0.794, 0.8548], ["Al", 0.8573, 0.2224, 0.5997], ["O", 0.8612, 0.3599, 0.9857], ["O", 0.6109, 0.3804, 0.8088], ["O", 0.6421, 0.1361, 0.4229], ["O", 0.6345, 0.6351, 0.4197], ["O", 0.4142, 0.5171, 0.6775], ["O", 0.9006, 0.4657, 0.804], ["Al", 0.8312, 0.4332, 0.4784], ["O", 0.5033, 0.7159, 0.5093], ["O", 0.369, 0.3757, 0.6095], ["O", 0.7455, 0.1978, 0.6387], ["O", 0.021, 0.6578, 0.5579], ["O", 0.2829, 0.2995, 0.4511], ["O", 0.7562, 0.245, 0.5592], ["Al", 0.6339, 0.0743, 0.6414], ["Al", 0.4838, 0.2024, 0.8776], ["Al", 0.3351, 0.3713, 0.5576], ["O", 0.8038, 0.0425, 0.9484], ["O", 0.9972, 0.2174, 0.8423], ["O", 0.3327, 0.2155, 0.8949], ["Al", 0.5769, 0.5355, 0.6838], ["O", 0.978, 0.9866, 0.4612], ["O", 0.7734, 0.8028, 0.7419], ["Ca", 0.5482, 0.2387, 0.5678], ["O", 0.2685, 0.7449, 0.7139], ["Ca", 0.9468, 0.8088, 0.4987], ["O", 0.8259, 0.9382, 0.538], ["O", 0.9392, 0.086, 0.6036], ["Ca", 0.4428, 0.282, 0.6704], ["O", 0.0685, 0.1971, 0.5377], ["O", 0.4564, 0.4534, 0.5341], ["O", 0.5686, 0.3456, 0.8882], ["O", 0.9566, 0.6954, 0.8812], ["O", 0.635, 0.4035, 0.6624], ["O", 0.505, 0.9852, 0.4588], ["O", 0.3423, 0.9613, 0.7511], ["O", 0.218, 0.0342, 0.9604], ["Ca", 0.2644, 0.4958, 0.4743], ["Ca", 0.369, 0.5973, 0.7466], ["Ca", 0.4671, 0.495, 0.9309], ["O", 0.2795, 0.6352, 0.807], ["Ca", 0.1401, 0.871, 0.7578], ["O", 0.1605, 0.4343, 0.6588], ["Al", 0.3222, 0.7065, 0.8534], ["O", 0.293, 0.1363, 0.6785], ["O", 0.7117, 0.9484, 0.6204], ["O", 0.054, 0.903, 0.6943], ["Al", 0.7534, 0.9236, 0.7796], ["Ca", 0.8747, 0.6635, 0.8179], ["O", 0.3859, 0.8832, 0.9857], ["O", 0.8593, 0.0144, 0.8046], ["Ca", 0.256, 0.2478, 0.9533], ["O", 0.7843, 0.7888, 0.4556], ["Al", 0.8529, 0.9521, 0.5912], ["Al", 0.0045, 0.4503, 0.6489], ["Ca", 0.2167, 0.0637, 0.5605], ["Ca", 0.0172, 0.0067, 0.9406], ["Ca", 0.4903, 0.9068, 0.9188], ["Al", 0.3466, 0.7827, 0.5011], ["O", 0.9502, 0.8055, 0.9631], ["O", 0.3299, 0.5579, 0.8772], ["O", 0.7301, 0.2484, 0.7259], ["O", 0.5029, 0.7761, 0.7452], ["Ca", 0.4789, 0.9529, 0.8019], ["Ca", 0.3413, 0.1039, 0.4802], ["Ca", 0.7984, 0.6833, 0.9261], ["Ca", 0.64, 0.8695, 0.4969], ["O", 0.1148, 0.4372, 0.8539]]}, "structure_after_r2scan": {"lattice_angstrom": [[10.88, 0.0, 0.0], [0.0, 10.88, 0.0], [0.0, 0.0, 33.164]], "sites_fractional": [["Si", 0.0245, 0.0191, 0.4154], ["Si", 0.2268, 0.2348, 0.4093], ["Si", 0.0099, 0.5325, 0.4076], ["Si", 0.2338, 0.7254, 0.4087], ["Si", 0.5345, 0.0253, 0.4132], ["Si", 0.7396, 0.2368, 0.4103], ["Si", 0.5183, 0.5322, 0.4079], ["Si", 0.7351, 0.7339, 0.4095], ["Si", 0.1162, 0.3767, 0.3702], ["Si", 0.3787, 0.1266, 0.372], ["Si", 0.124, 0.8752, 0.3721], ["Si", 0.3731, 0.6258, 0.3662], ["Si", 0.6263, 0.379, 0.3714], ["Si", 0.8821, 0.1247, 0.3717], ["Si", 0.6276, 0.8792, 0.3703], ["Si", 0.8762, 0.6367, 0.3661], ["Si", 0.9981, 0.2499, 0.3281], ["Si", 0.253, 0.9993, 0.33], ["Si", 0.0039, 0.7577, 0.327], ["Si", 0.2478, 0.4961, 0.3279], ["Si", 0.5014, 0.2522, 0.3294], ["Si", 0.7545, 0.0017, 0.329], ["Si", 0.5013, 0.7548, 0.3279], ["Si", 0.7514, 0.5004, 0.3284], ["Si", 0.125, 0.125, 0.287], ["Si", 0.375, 0.375, 0.287], ["Si", 0.125, 0.625, 0.287], ["Si", 0.375, 0.875, 0.287], ["Si", 0.625, 0.125, 0.287], ["Si", 0.875, 0.375, 0.287], ["Si", 0.625, 0.625, 0.287], ["Si", 0.875, 0.875, 0.287], ["Si", 0.0, 0.0, 0.246], ["Si", 0.25, 0.25, 0.246], ["Si", 0.0, 0.5, 0.246], ["Si", 0.25, 0.75, 0.246], ["Si", 0.5, 0.0, 0.246], ["Si", 0.75, 0.25, 0.246], ["Si", 0.5, 0.5, 0.246], ["Si", 0.75, 0.75, 0.246], ["Si", 0.125, 0.375, 0.205], ["Si", 0.375, 0.125, 0.205], ["Si", 0.125, 0.875, 0.205], ["Si", 0.375, 0.625, 0.205], ["Si", 0.625, 0.375, 0.205], ["Si", 0.875, 0.125, 0.205], ["Si", 0.625, 0.875, 0.205], ["Si", 0.875, 0.625, 0.205], ["Si", 0.0, 0.25, 0.164], ["Si", 0.25, 0.0, 0.164], ["Si", 0.0, 0.75, 0.164], ["Si", 0.25, 0.5, 0.164], ["Si", 0.5, 0.25, 0.164], ["Si", 0.75, 0.0, 0.164], ["Si", 0.5, 0.75, 0.164], ["Si", 0.75, 0.5, 0.164], ["Si", 0.125, 0.125, 0.123], ["Si", 0.375, 0.375, 0.123], ["Si", 0.125, 0.625, 0.123], ["Si", 0.375, 0.875, 0.123], ["Si", 0.625, 0.125, 0.123], ["Si", 0.875, 0.375, 0.123], ["Si", 0.625, 0.625, 0.123], ["Si", 0.875, 0.875, 0.123], ["Si", 0.0014, 0.9981, 0.0813], ["Si", 0.2494, 0.2498, 0.0809], ["Si", 0.9969, 0.5008, 0.0823], ["Si", 0.2504, 0.7479, 0.0832], ["Si", 0.5059, 0.9942, 0.0806], ["Si", 0.753, 0.2471, 0.0834], ["Si", 0.4973, 0.5016, 0.0819], ["Si", 0.7486, 0.7515, 0.0789], ["Si", 0.1181, 0.3757, 0.0407], ["Si", 0.3758, 0.1186, 0.0416], ["Si", 0.128, 0.8697, 0.0416], ["Si", 0.3662, 0.6212, 0.0404], ["Si", 0.6263, 0.3733, 0.0448], ["Si", 0.8741, 0.1222, 0.0407], ["Si", 0.6281, 0.8744, 0.0331], ["Si", 0.8716, 0.6195, 0.0389], ["Si", 0.9775, 0.2648, 0.9998], ["Si", 0.2723, 0.9724, 0.0003], ["Si", 0.0135, 0.7345, 0.0007], ["Si", 0.2155, 0.522, 0.9991], ["Si", 0.5177, 0.2363, 0.0046], ["Si", 0.7359, 0.0371, 0.9925], ["Si", 0.4725, 0.7559, 0.9982], ["Si", 0.7617, 0.4682, 0.9995], ["O", 0.2108, 0.9664, 0.617], ["Al", 0.7387, 0.2881, 0.6753], ["Ca", 0.8888, 0.7609, 0.6803], ["Al", 0.6622, 0.408, 0.8534], ["O", 0.5535, 0.0718, 0.6856], ["O", 0.316, 0.3578, 0.8013], ["O", 0.6825, 0.8076, 0.8162], ["O", 0.1261, 0.0485, 0.7939], ["Al", 0.6276, 0.6989, 0.7239], ["Al", 0.1612, 0.5968, 0.5593], ["O", 0.9274, 0.5077, 0.4472], ["O", 0.9062, 0.4035, 0.5204], ["O", 0.9391, 0.3369, 0.5979], ["O", 0.2389, 0.6494, 0.5171], ["Ca", 0.1261, 0.5726, 0.9083], ["Al", 0.5934, 0.1254, 0.7327], ["O", 0.9017, 0.8173, 0.6141], ["O", 0.7468, 0.6376, 0.5815], ["O", 0.1922, 0.7593, 0.8757], ["Ca", 0.0644, 0.0479, 0.6557], ["O", 0.88, 0.3583, 0.6779], ["O", 0.6283, 0.1456, 0.9857], ["Ca", 0.2031, 0.1999, 0.8417], ["O", 0.8092, 0.3587, 0.8728], ["Ca", 0.7492, 0.4446, 0.5619], ["O", 0.1647, 0.426, 0.5472], ["Al", 0.9879, 0.0442, 0.8222], ["O", 0.4623, 0.2224, 0.7448], ["O", 0.4981, 0.6932, 0.955], ["Al", 0.3755, 0.8345, 0.7156], ["O", 0.9459, 0.5852, 0.6385], ["O", 0.0357, 0.2116, 0.9589], ["Al", 0.4618, 0.2821, 0.7948], ["O", 0.3916, 0.8706, 0.6638], ["Ca", 0.2644, 0.1262, 0.7457], ["O", 0.6243, 0.0043, 0.765], ["Al", 0.6099, 0.7252, 0.8547], ["O", 0.9934, 0.9526, 0.87], ["O", 0.298, 0.9186, 0.5179], ["O", 0.6818, 0.4921, 0.4981], ["O", 0.4365, 0.1504, 0.8245], ["Ca", 0.5955, 0.7449, 0.6097], ["O", 0.1128, 0.6278, 0.983], ["O", 0.1317, 0.6154, 0.4247], ["O", 0.4562, 0.3062, 0.9674], ["O", 0.7962, 0.2835, 0.4537], ["Al", 0.0224, 0.3363, 0.5485], ["Ca", 0.7544, 0.973, 0.8731], ["O", 0.4557, 0.5064, 0.4519], ["O", 0.1395, 0.1168, 0.425], ["O", 0.2383, 0.6062, 0.6064], ["Ca", 0.7442, 0.3962, 0.7591], ["O", 0.6669, 0.8031, 0.8973], ["O", 0.7019, 0.5001, 0.956], ["O", 0.2555, 0.464, 0.9561], ["O", 0.0149, 0.7729, 0.8075], ["Al", 0.9464, 0.354, 0.8412], ["Ca", 0.7274, 0.2722, 0.9297], ["Al", 0.3429, 0.0135, 0.6444], ["O", 0.6211, 0.6661, 0.6699], ["O", 0.6571, 0.5718, 0.8563], ["O", 0.6029, 0.5361, 0.732], ["O", 0.3348, 0.2022, 0.5384], ["Al", 0.0416, 0.7968, 0.8587], ["Ca", 0.1924, 0.7724, 0.6509], ["O", 0.3038, 0.77, 0.4485], ["Ca", 0.8736, 0.1223, 0.5032], ["Al", 0.2767, 0.4749, 0.6364], ["Al", 0.9009, 0.6677, 0.5949], ["Al", 0.2467, 0.4722, 0.8316], ["Al", 0.5249, 0.5402, 0.4998], ["O", 0.5668, 0.0562, 0.8898], ["O", 0.4656, 0.0912, 0.6154], ["O", 0.4514, 0.7725, 0.8533], ["Al", 0.8384, 0.1994, 0.5964], ["O", 0.8624, 0.3582, 0.9859], ["O", 0.6002, 0.3583, 0.8065], ["O", 0.639, 0.1312, 0.4227], ["O", 0.6277, 0.6309, 0.4186], ["O", 0.3946, 0.4944, 0.6758], ["O", 0.8884, 0.4446, 0.8016], ["Al", 0.8203, 0.4296, 0.4771], ["O", 0.4909, 0.7028, 0.5094], ["O", 0.3528, 0.3594, 0.6068], ["O", 0.7284, 0.1763, 0.6362], ["O", 0.0109, 0.6561, 0.556], ["O", 0.2784, 0.289, 0.4511], ["O", 0.7361, 0.2213, 0.556], ["Al", 0.6123, 0.0557, 0.6382], ["Al", 0.4748, 0.1831, 0.8771], ["Al", 0.3169, 0.3561, 0.5551], ["O", 0.7985, 0.0342, 0.9477], ["O", 0.9865, 0.1976, 0.8404], ["O", 0.3243, 0.2021, 0.8944], ["Al", 0.5583, 0.5153, 0.6802], ["O", 0.9743, 0.9768, 0.4593], ["O", 0.7602, 0.7842, 0.7372], ["Ca", 0.5253, 0.2114, 0.5645], ["O", 0.2546, 0.7253, 0.7147], ["Ca", 0.9429, 0.7959, 0.4955], ["O", 0.8139, 0.9201, 0.5337], ["O", 0.9198, 0.063, 0.6008], ["Ca", 0.4249, 0.2627, 0.6681], ["O", 0.0429, 0.1852, 0.5349], ["O", 0.4361, 0.4393, 0.5306], ["O", 0.563, 0.3251, 0.8872], ["O", 0.9505, 0.6781, 0.8823], ["O", 0.6156, 0.382, 0.659], ["O", 0.5016, 0.9793, 0.4587], ["O", 0.33, 0.942, 0.7517], ["O", 0.213, 0.0271, 0.96], ["Ca", 0.2559, 0.4839, 0.4726], ["Ca", 0.3593, 0.5787, 0.7451], ["Ca", 0.4623, 0.4847, 0.9299], ["O", 0.272, 0.6141, 0.8055], ["Ca", 0.1272, 0.8501, 0.7574], ["O", 0.1402, 0.4138, 0.6547], ["Al", 0.3146, 0.6864, 0.8516], ["O", 0.2718, 0.1205, 0.6777], ["O", 0.6781, 0.9364, 0.6101], ["O", 0.0452, 0.8801, 0.6918], ["Al", 0.7432, 0.9009, 0.777], ["Ca", 0.8647, 0.6398, 0.8201], ["O", 0.3818, 0.8756, 0.9849], ["O", 0.8493, 0.9927, 0.8022], ["Ca", 0.2535, 0.2396, 0.9534], ["O", 0.7803, 0.7787, 0.4537], ["Al", 0.829, 0.9338, 0.5871], ["Al", 0.984, 0.4285, 0.6457], ["Ca", 0.1907, 0.0498, 0.5573], ["Ca", 0.0124, 0.0009, 0.9396], ["Ca", 0.4832, 0.8843, 0.9172], ["Al", 0.3348, 0.7703, 0.501], ["O", 0.9506, 0.8014, 0.9627], ["O", 0.3204, 0.5385, 0.8758], ["O", 0.7133, 0.228, 0.7232], ["O", 0.4913, 0.7569, 0.7421], ["Ca", 0.4692, 0.9372, 0.8021], ["Ca", 0.329, 0.0873, 0.4782], ["Ca", 0.7964, 0.6799, 0.9288], ["Ca", 0.633, 0.8509, 0.4945], ["O", 0.1039, 0.4182, 0.8519]]}, "definitions": "The barrier for holes is the channel's valence edge less the insulator's, and that for electrons is the insulator's conduction edge less the channel's. By our own rule, the glass's valence edge passes over one filled level for every 20 anions, which in oxides usually puts it 0.2 to 0.7 eV under the highest, and with nitrogen can put it further. Its conduction edge passes over up to as many empty levels that are spread over fewer than ten atoms.", "run_times": ["r²SCAN and HSE06 on the channel's crystal in our DFT code (8 atoms): 26 s on 16 vCPUs (Intel Xeon).", "melt, quench and vibrations of the glass with PET-MAD, 6 runs (117 atoms): 2,950 to 3,845 s each on 4 vCPUs (AMD EPYC).", "r²SCAN relaxation of the glass in our DFT code, 6 runs (117 atoms): 93 to 807 s each on 16 vCPUs (AMD EPYC, Intel Xeon).", "levels of the glass in our DFT code, once with HSE06 and twice with dielectric-dependent PBE0, 6 runs (117 atoms): 237 to 385 s each on 16 vCPUs (AMD EPYC, Intel Xeon).", "melt and quench of the insulator on the channel with PET-MAD, 10 runs (230 atoms): 615 to 1,868 s each on 16 vCPUs (AMD EPYC, Intel Xeon).", "r²SCAN relaxation of the stack in our DFT code, 10 runs (230 atoms): 117 to 334 s each on 16 vCPUs (AMD EPYC, Intel Xeon)."]}